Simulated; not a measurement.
{"material": "Pd on InAlAs₂(001)", "family": "semiconductors under one contact", "design": {"semiconductor": "InAlAs2", "face": "(001)", "contact": "Pd"}, "name": "Pd on InAlAs₂(001)", "semiconductor": "InAlAs2", "semiconductor_face": "(001)", "contact": "Pd", "contact_structure": "fcc", "contact_space_group": "Fm-3m", "spin": "none, so any magnetic order is left out", "terminating_element": null, "segregated_element": null, "method": "Periodic cells of alternating semiconductor and contact, each with two interfaces and its own orientation of the contact, which takes the strain. The learned potential PET-MAD chose each cell's endings and arrangement. Our DFT code then relaxed all but the semiconductor's middle in r²SCAN (PAW, 480 eV). A barrier joins r²SCAN's Fermi level to the bulk's HSE06 band edges through the electrostatic potential in that middle, with spin–orbit coupling in the valence edge. It and the interface energy are means of the cell's two interfaces. The interface energy is against the bulk semiconductor and the strained contact, whose strain energy is the learned potential's, at the chemical potentials given, which are in the middle of any range that is left free, and against the pure element for any added atoms. That with no reservoir has each cell at the potentials that favour it least, of those that the two crystals allow with the difference between the two mixed elements held as given. A relaxation has settled once its forces are under 0.12 eV/Å and the next step promises under 0.03 eV, or once they are under 0.35 eV/Å and two steps have gained under 0.03 eV.", "check_against_measurements": {"summary": "The calculated electron barriers were compared with 84 published values, for cleanly laid metals and a few silicides on 16 semiconductors, and their difference between two semiconductors under one contact was 0.42 eV off (root mean square), or 0.38 eV without two partly finished cases. Diamond, SiC, GaN and ZnO were then set aside, as their barriers had been 0.6 to 1.2 eV off in separate checks of changing the contact, and on the other eleven it was 0.30 eV off, against 0.58 eV for predicting none, with barriers that were 0.16 eV too low on average, and nearly 0.4 eV on ZnS, ZnTe and CdTe. The difference between two contacts on one III–V crystal was worse than predicting none, and so was that between two nitrides or other such compounds on Si or Ge. On Ge, counting a later comparison, six of the seven contacts that were calculated under 0.35 eV measure 0.49 to 0.60. The ordered alloys, InAs, GaSb, AlSb, AlP, BP, BAs, BeTe, CdSe, the polar faces of CdS, compound contacts on any of these but Si and Ge, hole barriers, interface energies and the effect of changing the face are unchecked.", "properties": {"electron barrier": {"bar": "missed, with an error in a change of 0.42 eV, against a bar of 0.40 and 1.50 for predicting no change, once two partly finished cases are counted", "least_change_taken_as_resolved": "0.45 eV"}}, "failed": {"a barrier's change between two contacts on one III–V crystal": "an error in a change of 0.22 eV, against a bar of 0.40 and 0.17 for predicting no change", "a barrier's change between two nitrides or other such compounds on Si or Ge": "an error in a change of 0.36 eV, against a bar of 0.40 and 0.26 for predicting no change"}}, "notes": ["arsenic's chemical potential is against its layers as r²SCAN relaxed them, which lie much further apart than in grey arsenic", "every interface is clean and at 0 K; the search lets the outer 3 to 4 Å of each crystal mix, which for a reactive metal can take up most or all of the contact, as that may be only 11 Å thick", "the search is short and can miss the lowest arrangement, and the barriers have no image lowering or band bending", "the k-mesh is shifted to leave out the zone's centre, so states at a band's very edge aren't sampled; a negative barrier means that the Fermi level lies in the band, and its size is rough", "VASP supplied the band edges' small steps from the k-mesh to the true extrema, and the spin–orbit shift", "the two mixed elements' chemical potentials differ as the energies of formation of InAs and AlAs do, or as nearly as the contact allows", "InAlAs₂ is an ordered crystal, which stands for the alloy with equal parts"], "caution": "Some of these results are doubtful; see the notes after them.", "electron_barrier_eV": 0.6, "hole_barrier_eV": 0.76, "hse06_band_gap_eV": 1.36, "interface_energy_J_per_m2": -1.34, "interface_energy_with_no_reservoir_J_per_m2": -1.15, "values_are": "means over the cells", "cells_without_a_result": 0, "barrier_standard_error_eV": 0.12, "barrier_standard_error_is": "from the difference between a cell's two interfaces", "chemical_potentials_against_the_elements_eV": {"In": -0.37, "Al": -0.85, "As": -0.37, "Pd": 0.0}, "cells": [{"contact_face": "(100)", "contact_strains_percent": [-4.9, -4.9], "area_angstrom2": 69.1, "formula": "Al22As35In16Pd70", "electron_barrier_eV": 0.55, "hole_barrier_eV": 0.81, "interface_energy_J_per_m2": -1.64, "rough_electron_barriers_at_the_semiconductors_upper_and_lower_faces_from_the_field_in_its_middle_eV": [0.25, 0.85], "depth_of_the_deepest_atom_whose_bonding_differs_from_the_bulks_angstrom": 4.2, "k_mesh": [4, 4, 1], "largest_force_eV_per_angstrom": 0.068, "relaxation_settled": true, "thickest_mixed_layer_angstrom": 5.4, "contact_atoms": 70, "contact_atoms_over_3.6_angstrom_from_the_semiconductors": 22, "structure_from_the_learned_potential": {"lattice_angstrom": [[8.311, 0.0, 0.0], [0.0, 8.311, 0.0], [-1.628, -2.55, 39.79]], "species": ["Al", "Pd", "Pd", "Pd", "Pd", "Pd", "Pd", "Pd", "Pd", "Pd", "Al", "Al", "Al", "Al", "Al", "Pd", "Pd", "Pd", "Pd", "Pd", "Pd", "As", "Pd", "As", "Pd", "Pd", "As", "As", "In", "In", "In", "In", "As", "As", "As", "As", "Al", "Al", "Al", "Al", "As", "As", "As", "As", "In", "In", "In", "In", "As", "As", "As", "As", "Al", "Al", "Al", "Al", "As", "As", "As", "As", "In", "In", "In", "In", "As", "As", "As", "As", "Al", "Al", "Al", "Al", "As", "As", "As", "As", "In", "In", "In", "In", "As", "As", "As", "As", "Pd", "Pd", "Pd", "Pd", "Pd", "Pd", "Al", "Pd", "Pd", "Al", "Pd", "Pd", "Pd", "Pd", "Pd", "As", "Al", "Al", "As", "Pd", "Pd", "Pd", "Pd", "Pd", "Pd", "Pd", "Pd", "Pd", "As", "Pd", "Pd", "Pd", "Pd", "Pd", "Pd", "Pd", "Pd", "Pd", "Pd", "Pd", "Pd", "Pd", "Pd", "Pd", "Pd", "Pd", "Pd", "Pd", "Pd", "Pd", "Pd", "Pd", "Pd", "Pd", "Pd", "Pd", "Pd", "Pd", "Pd"], "cartesian_positions_angstrom": [[6.444, 5.609, -16.432], [8.014, 0.74, -16.391], [7.316, 3.298, -16.368], [0.466, 6.452, -16.381], [1.53, 4.001, -16.356], [2.298, 1.486, -16.158], [3.021, 7.24, -16.111], [4.891, 2.243, -16.069], [4.103, 4.827, -16.104], [5.648, 7.914, -16.072], [1.126, 8.267, -14.669], [1.862, 5.535, -14.546], [3.142, 3.144, -14.512], [6.68, 1.562, -14.454], [4.052, 0.431, -14.406], [6.224, 4.298, -14.118], [7.357, 6.864, -14.079], [0.488, 2.958, -14.006], [4.161, 6.292, -13.636], [4.827, 2.324, -12.805], [2.275, 1.353, -12.729], [8.107, 4.91, -12.598], [1.4, 6.942, -12.543], [8.192, 0.768, -12.396], [2.465, 4.275, -12.266], [5.904, 8.213, -12.145], [4.992, 4.632, -12.001], [3.556, 7.888, -11.681], [6.087, 1.972, -10.344], [6.293, 6.326, -10.264], [2.111, 2.55, -10.238], [2.24, 5.848, -10.058], [8.251, 2.147, -8.755], [0.053, 6.25, -8.635], [4.12, 2.067, -8.574], [4.284, 6.195, -8.477], [0.005, 0.064, -7.329], [-0.023, 4.159, -7.283], [4.143, 8.309, -7.224], [4.192, 4.114, -7.189], [6.255, 0.01, -5.922], [6.264, 4.147, -5.873], [2.049, 0.01, -5.913], [2.064, 4.149, -5.915], [6.233, 6.233, -4.298], [6.233, 2.078, -4.298], [2.078, 6.233, -4.298], [2.078, 2.078, -4.298], [0.0, 6.233, -2.695], [0.0, 2.078, -2.695], [4.156, 6.233, -2.695], [4.156, 2.078, -2.695], [0.0, 0.0, -1.348], [0.0, 4.156, -1.348], [4.156, 8.311, -1.348], [4.156, 4.156, -1.348], [6.233, 0.0, 0.0], [6.233, 4.156, 0.0], [2.078, 0.0, 0.0], [2.078, 4.156, 0.0], [6.233, 6.233, 1.603], [6.233, 2.078, 1.603], [2.078, 6.233, 1.603], [2.078, 2.078, 1.603], [0.0, 6.233, 3.206], [0.0, 2.078, 3.206], [4.156, 6.233, 3.206], [4.156, 2.078, 3.206], [0.0, 0.0, 4.554], [0.0, 4.156, 4.554], [4.156, 8.311, 4.554], [4.156, 4.156, 4.554], [6.24, -0.084, 5.894], [6.238, 4.131, 5.947], [2.07, 0.105, 5.921], [2.071, 4.129, 5.925], [2.038, 6.275, 7.402], [6.295, 1.985, 7.469], [6.237, 6.201, 7.552], [2.105, 2.13, 7.637], [3.983, 6.45, 9.265], [0.154, 6.399, 9.353], [4.386, 1.828, 9.378], [7.936, 1.712, 9.619], [3.911, 4.14, 10.083], [1.985, 2.126, 10.256], [6.218, 5.934, 10.199], [0.078, 4.086, 10.218], [3.502, -0.051, 10.779], [2.066, 5.916, 10.913], [6.129, 3.444, 10.861], [0.426, 8.131, 11.044], [6.15, 0.856, 11.275], [1.773, 3.771, 12.162], [4.568, 6.256, 12.414], [4.173, 2.774, 12.43], [8.036, 5.734, 12.589], [7.765, 2.721, 12.71], [1.871, 1.214, 12.99], [4.382, 0.396, 13.075], [2.148, 6.68, 13.248], [7.603, 8.24, 13.301], [5.862, 4.456, 13.453], [1.482, 4.361, 14.504], [3.776, 5.639, 15.017], [6.369, 6.452, 14.878], [5.786, 0.724, 14.993], [3.136, 8.208, 15.118], [0.042, 1.431, 15.128], [0.663, 7.051, 15.088], [4.632, 3.102, 15.113], [7.287, 3.906, 15.249], [2.333, 2.268, 15.533], [0.67, 3.118, 17.259], [6.488, 2.252, 17.232], [3.998, 1.448, 17.263], [1.477, 0.567, 17.278], [8.126, 5.588, 17.216], [5.615, 4.779, 17.207], [3.125, 3.975, 17.241], [7.289, 8.06, 17.146], [4.804, 7.258, 17.14], [2.304, 6.414, 17.217], [7.308, 3.939, 19.311], [4.802, 3.121, 19.314], [2.322, 2.269, 19.369], [8.141, 1.417, 19.314], [6.463, 6.435, 19.278], [3.963, 5.613, 19.319], [1.491, 4.765, 19.353], [5.632, 0.605, 19.288], [3.135, 8.078, 19.328], [0.655, 7.232, 19.336], [5.595, 4.792, 21.373], [3.14, 3.929, 21.485], [0.677, 3.089, 21.424], [6.466, 2.284, 21.33], [4.77, 7.285, 21.384], [2.329, 6.396, 21.538], [8.143, 5.584, 21.426], [3.967, 1.452, 21.442], [1.526, 0.574, 21.456], [7.318, 8.083, 21.379]]}, "structure_relaxed_in_r2scan": {"lattice_angstrom": [[8.311, 0.0, 0.0], [0.0, 8.311, 0.0], [-1.623, -2.549, 39.828]], "species": ["Al", "Pd", "Pd", "Pd", "Pd", "Pd", "Pd", "Pd", "Pd", "Pd", "Al", "Al", "Al", "Al", "Al", "Pd", "Pd", "Pd", "Pd", "Pd", "Pd", "As", "Pd", "As", "Pd", "Pd", "As", "As", "In", "In", "In", "In", "As", "As", "As", "As", "Al", "Al", "Al", "Al", "As", "As", "As", "As", "In", "In", "In", "In", "As", "As", "As", "As", "Al", "Al", "Al", "Al", "As", "As", "As", "As", "In", "In", "In", "In", "As", "As", "As", "As", "Al", "Al", "Al", "Al", "As", "As", "As", "As", "In", "In", "In", "In", "As", "As", "As", "As", "Pd", "Pd", "Pd", "Pd", "Pd", "Pd", "Al", "Pd", "Pd", "Al", "Pd", "Pd", "Pd", "Pd", "Pd", "As", "Al", "Al", "As", "Pd", "Pd", "Pd", "Pd", "Pd", "Pd", "Pd", "Pd", "Pd", "As", "Pd", "Pd", "Pd", "Pd", "Pd", "Pd", "Pd", "Pd", "Pd", "Pd", "Pd", "Pd", "Pd", "Pd", "Pd", "Pd", "Pd", "Pd", "Pd", "Pd", "Pd", "Pd", "Pd", "Pd", "Pd", "Pd", "Pd", "Pd", "Pd", "Pd"], "cartesian_positions_angstrom": [[6.449, 5.597, -16.457], [8.002, 0.743, -16.382], [7.292, 3.285, -16.393], [0.461, 6.457, -16.376], [1.497, 4.019, -16.35], [2.282, 1.489, -16.151], [3.041, 7.234, -16.12], [4.892, 2.227, -16.042], [4.094, 4.813, -16.108], [5.665, 7.886, -16.015], [1.121, 8.246, -14.68], [1.925, 5.56, -14.561], [3.116, 3.147, -14.529], [6.688, 1.53, -14.428], [4.018, 0.433, -14.406], [6.224, 4.291, -14.171], [7.384, 6.843, -14.048], [0.481, 2.989, -14.042], [4.218, 6.298, -13.664], [4.793, 2.322, -12.846], [2.225, 1.362, -12.758], [8.111, 4.895, -12.571], [1.441, 6.933, -12.524], [8.166, 0.655, -12.369], [2.504, 4.304, -12.309], [5.881, 8.218, -12.135], [5.071, 4.619, -12.0], [3.542, 7.926, -11.653], [6.075, 1.995, -10.368], [6.296, 6.335, -10.267], [2.129, 2.566, -10.266], [2.225, 5.803, -10.053], [8.253, 2.146, -8.765], [0.045, 6.259, -8.611], [4.119, 2.066, -8.569], [4.281, 6.202, -8.482], [-0.0, 0.073, -7.326], [-0.023, 4.156, -7.285], [4.134, 8.31, -7.221], [4.196, 4.117, -7.193], [6.248, 0.012, -5.91], [6.264, 4.147, -5.864], [2.045, 0.011, -5.901], [2.067, 4.15, -5.906], [6.233, 6.233, -4.298], [6.233, 2.078, -4.298], [2.078, 6.233, -4.298], [2.078, 2.078, -4.298], [0.0, 6.233, -2.695], [0.0, 2.078, -2.695], [4.156, 6.233, -2.695], [4.156, 2.078, -2.695], [0.0, 0.0, -1.348], [0.0, 4.156, -1.348], [4.156, 8.311, -1.348], [4.156, 4.156, -1.348], [6.233, 0.0, 0.0], [6.233, 4.156, 0.0], [2.078, 0.0, 0.0], [2.078, 4.156, 0.0], [6.233, 6.233, 1.603], [6.233, 2.078, 1.603], [2.078, 6.233, 1.603], [2.078, 2.078, 1.603], [0.0, 6.233, 3.206], [0.0, 2.078, 3.206], [4.156, 6.233, 3.206], [4.156, 2.078, 3.206], [0.0, 0.0, 4.554], [0.0, 4.156, 4.554], [4.156, 8.311, 4.554], [4.156, 4.156, 4.554], [6.239, -0.063, 5.883], [6.237, 4.148, 5.945], [2.071, 0.085, 5.927], [2.073, 4.112, 5.914], [2.068, 6.243, 7.426], [6.279, 2.002, 7.475], [6.249, 6.226, 7.572], [2.141, 2.119, 7.66], [4.014, 6.459, 9.224], [0.143, 6.451, 9.273], [4.418, 1.859, 9.403], [7.905, 1.768, 9.614], [3.876, 4.166, 10.095], [1.973, 2.107, 10.273], [6.252, 5.956, 10.247], [0.111, 4.123, 10.176], [3.541, -0.056, 10.784], [2.04, 5.977, 10.896], [6.134, 3.504, 10.89], [0.414, 8.146, 11.046], [6.168, 0.912, 11.306], [1.814, 3.802, 12.114], [4.501, 6.17, 12.374], [4.174, 2.727, 12.407], [8.041, 5.726, 12.595], [7.832, 2.738, 12.681], [1.867, 1.207, 12.997], [4.445, 0.297, 13.064], [2.129, 6.688, 13.227], [7.605, 8.223, 13.296], [5.854, 4.437, 13.436], [1.483, 4.351, 14.463], [3.758, 5.635, 14.976], [6.371, 6.451, 14.844], [5.785, 0.718, 14.99], [3.14, 8.212, 15.1], [0.03, 1.426, 15.111], [0.669, 7.05, 15.07], [4.629, 3.094, 15.1], [7.291, 3.903, 15.219], [2.317, 2.265, 15.544], [0.66, 3.12, 17.261], [6.494, 2.251, 17.226], [4.009, 1.45, 17.263], [1.473, 0.558, 17.27], [8.134, 5.593, 17.211], [5.628, 4.777, 17.193], [3.13, 3.987, 17.225], [7.283, 8.055, 17.142], [4.805, 7.247, 17.116], [2.306, 6.415, 17.198], [7.314, 3.949, 19.33], [4.798, 3.124, 19.328], [2.316, 2.266, 19.369], [8.139, 1.421, 19.326], [6.468, 6.428, 19.298], [3.971, 5.612, 19.323], [1.499, 4.776, 19.368], [5.633, 0.596, 19.309], [3.138, 8.07, 19.333], [0.653, 7.24, 19.352], [5.587, 4.792, 21.422], [3.134, 3.93, 21.523], [0.68, 3.092, 21.458], [6.472, 2.293, 21.359], [4.764, 7.281, 21.419], [2.334, 6.394, 21.581], [8.146, 5.59, 21.464], [3.966, 1.448, 21.456], [1.527, 0.57, 21.498], [7.313, 8.092, 21.415]]}}, {"contact_face": "(100)", "contact_strains_percent": [0.2, 0.2], "area_angstrom2": 69.1, "formula": "Al20As31In16Pd64", "electron_barrier_eV": 0.75, "hole_barrier_eV": 0.61, "interface_energy_J_per_m2": -1.06, "rough_electron_barriers_at_the_semiconductors_upper_and_lower_faces_from_the_field_in_its_middle_eV": [0.59, 0.92], "depth_of_the_deepest_atom_whose_bonding_differs_from_the_bulks_angstrom": 5.8, "k_mesh": [4, 4, 1], "largest_force_eV_per_angstrom": 0.051, "relaxation_settled": true, "thickest_mixed_layer_angstrom": 5.6, "contact_atoms": 64, "contact_atoms_over_3.6_angstrom_from_the_semiconductors": 20, "structure_from_the_learned_potential": {"lattice_angstrom": [[8.311, 0.0, 0.0], [0.0, 8.311, 0.0], [-1.976, 3.191, 36.471]], "species": ["Pd", "Pd", "Pd", "Pd", "Pd", "Pd", "Pd", "Pd", "Pd", "Al", "As", "Al", "Al", "Al", "Pd", "Pd", "Pd", "Pd", "Pd", "Pd", "As", "As", "Pd", "Pd", "In", "In", "In", "In", "As", "As", "As", "As", "Al", "Al", "Al", "Al", "Pd", "As", "As", "As", "As", "In", "In", "In", "In", "As", "As", "As", "As", "Al", "Al", "Al", "Al", "As", "As", "As", "As", "In", "In", "In", "In", "As", "As", "As", "As", "Al", "Al", "Al", "Al", "As", "As", "As", "As", "In", "In", "In", "In", "As", "As", "Pd", "Pd", "Pd", "As", "As", "Pd", "Pd", "Pd", "Pd", "Pd", "Pd", "Pd", "Al", "Al", "Al", "Al", "Pd", "Pd", "Pd", "Pd", "Pd", "Pd", "Pd", "Pd", "Pd", "Pd", "Pd", "Pd", "Pd", "Pd", "Pd", "Pd", "Pd", "Pd", "Pd", "Pd", "Pd", "Pd", "Pd", "Pd", "Pd", "Pd", "Pd", "Pd", "Pd", "Pd", "Pd", "Pd", "Pd", "Pd", "Pd", "Pd"], "cartesian_positions_angstrom": [[3.07, 1.73, -15.27], [3.122, 4.489, -15.244], [0.39, 1.739, -15.246], [3.134, 7.231, -15.248], [0.389, 4.568, -15.168], [0.394, 7.332, -15.166], [5.915, 1.748, -15.098], [5.953, 4.556, -15.044], [5.941, 7.321, -15.027], [4.403, 3.105, -13.675], [4.334, 0.409, -13.675], [4.391, 5.863, -13.584], [7.458, 3.097, -13.625], [7.485, 6.156, -13.432], [7.524, 0.682, -12.956], [1.86, 5.691, -13.07], [1.737, 2.939, -13.073], [1.886, 0.123, -13.13], [5.997, 4.461, -12.018], [5.57, 7.404, -11.973], [0.23, 4.404, -11.529], [3.453, 4.101, -11.521], [3.662, 1.424, -11.334], [0.164, 6.953, -11.145], [2.923, 7.011, -10.864], [0.942, 1.364, -10.936], [6.209, 1.852, -10.755], [6.259, 6.133, -9.692], [3.538, 1.949, -8.82], [0.091, 2.09, -8.545], [0.334, 6.36, -8.615], [3.96, 6.261, -8.511], [0.028, 0.026, -7.187], [0.064, 4.247, -7.318], [4.128, 8.402, -7.28], [4.069, 4.023, -7.414], [5.92, 2.268, -8.167], [6.221, 0.012, -5.914], [6.227, 4.132, -6.009], [2.099, 0.009, -5.846], [2.095, 4.141, -5.896], [6.233, 6.233, -4.298], [6.233, 2.078, -4.298], [2.078, 6.233, -4.298], [2.078, 2.078, -4.298], [0.0, 6.233, -2.695], [0.0, 2.078, -2.695], [4.156, 6.233, -2.695], [4.156, 2.078, -2.695], [0.0, 0.0, -1.348], [0.0, 4.156, -1.348], [4.156, 8.311, -1.348], [4.156, 4.156, -1.348], [6.233, 0.0, 0.0], [6.233, 4.156, 0.0], [2.078, 0.0, 0.0], [2.078, 4.156, 0.0], [6.233, 6.233, 1.603], [6.233, 2.078, 1.603], [2.078, 6.233, 1.603], [2.078, 2.078, 1.603], [0.0, 6.233, 3.206], [0.0, 2.078, 3.206], [4.156, 6.233, 3.206], [4.156, 2.078, 3.206], [0.0, 0.0, 4.554], [0.0, 4.156, 4.554], [4.156, 8.311, 4.554], [4.156, 4.156, 4.554], [6.225, 0.024, 5.943], [6.199, 4.128, 5.972], [2.083, 0.06, 5.845], [2.102, 4.083, 5.915], [2.549, 6.258, 7.314], [2.318, 2.027, 7.59], [5.623, 2.07, 7.635], [6.308, 6.246, 7.623], [8.046, 1.971, 9.069], [0.645, 5.959, 9.266], [6.273, 0.009, 9.503], [7.061, 4.384, 9.544], [1.504, 0.077, 9.565], [3.919, 7.48, 9.438], [4.182, 4.407, 9.653], [3.822, 1.757, 9.811], [1.505, 3.65, 9.824], [2.48, 6.127, 11.103], [5.263, 6.247, 11.189], [7.998, 1.119, 11.351], [7.974, 6.521, 11.345], [5.39, 3.365, 11.481], [5.44, 0.736, 11.775], [2.405, 0.648, 11.8], [7.99, 3.678, 11.818], [2.737, 3.622, 11.933], [3.904, 7.639, 13.267], [1.158, 5.0, 13.324], [1.178, 2.225, 13.35], [3.933, 2.053, 13.365], [6.675, 7.728, 13.422], [1.1, 7.727, 13.395], [6.686, 5.008, 13.395], [3.985, 4.966, 13.436], [6.714, 2.186, 13.519], [5.284, 0.758, 15.399], [5.308, 6.352, 15.418], [5.313, 3.568, 15.389], [2.544, 0.759, 15.352], [2.544, 6.335, 15.378], [2.558, 3.563, 15.346], [8.092, 0.786, 15.399], [8.08, 6.336, 15.405], [8.111, 3.604, 15.384], [3.926, 7.716, 17.377], [3.93, 4.947, 17.351], [3.929, 2.171, 17.336], [1.17, 7.715, 17.346], [1.179, 4.948, 17.332], [1.181, 2.17, 17.302], [6.686, 7.729, 17.358], [6.684, 4.953, 17.342], [6.689, 2.175, 17.303], [2.562, 6.324, 19.313], [2.564, 3.544, 19.28], [2.574, 0.788, 19.308], [8.068, 6.328, 19.256], [8.076, 3.54, 19.221], [8.077, 0.805, 19.258], [5.304, 6.346, 19.334], [5.311, 3.558, 19.302], [5.313, 0.822, 19.341]]}, "structure_relaxed_in_r2scan": {"lattice_angstrom": [[8.311, 0.0, 0.0], [0.0, 8.311, 0.0], [-1.976, 3.199, 36.521]], "species": ["Pd", "Pd", "Pd", "Pd", "Pd", "Pd", "Pd", "Pd", "Pd", "Al", "As", "Al", "Al", "Al", "Pd", "Pd", "Pd", "Pd", "Pd", "Pd", "As", "As", "Pd", "Pd", "In", "In", "In", "In", "As", "As", "As", "As", "Al", "Al", "Al", "Al", "Pd", "As", "As", "As", "As", "In", "In", "In", "In", "As", "As", "As", "As", "Al", "Al", "Al", "Al", "As", "As", "As", "As", "In", "In", "In", "In", "As", "As", "As", "As", "Al", "Al", "Al", "Al", "As", "As", "As", "As", "In", "In", "In", "In", "As", "As", "Pd", "Pd", "Pd", "As", "As", "Pd", "Pd", "Pd", "Pd", "Pd", "Pd", "Pd", "Al", "Al", "Al", "Al", "Pd", "Pd", "Pd", "Pd", "Pd", "Pd", "Pd", "Pd", "Pd", "Pd", "Pd", "Pd", "Pd", "Pd", "Pd", "Pd", "Pd", "Pd", "Pd", "Pd", "Pd", "Pd", "Pd", "Pd", "Pd", "Pd", "Pd", "Pd", "Pd", "Pd", "Pd", "Pd", "Pd", "Pd", "Pd", "Pd"], "cartesian_positions_angstrom": [[3.063, 1.725, -15.275], [3.128, 4.481, -15.264], [0.384, 1.734, -15.258], [3.136, 7.221, -15.279], [0.394, 4.57, -15.182], [0.404, 7.334, -15.176], [5.907, 1.752, -15.101], [5.956, 4.556, -15.036], [5.952, 7.315, -15.031], [4.392, 3.104, -13.679], [4.325, 0.394, -13.683], [4.386, 5.861, -13.59], [7.464, 3.1, -13.636], [7.508, 6.141, -13.442], [7.509, 0.701, -12.948], [1.884, 5.701, -13.077], [1.721, 2.932, -13.086], [1.874, 0.13, -13.124], [5.994, 4.461, -12.015], [5.586, 7.387, -11.98], [0.206, 4.396, -11.548], [3.484, 4.08, -11.508], [3.662, 1.404, -11.341], [0.149, 7.0, -11.167], [2.892, 7.013, -10.848], [0.955, 1.385, -10.921], [6.205, 1.8, -10.698], [6.266, 6.09, -9.704], [3.468, 1.966, -8.829], [0.026, 2.091, -8.55], [0.337, 6.349, -8.619], [3.964, 6.267, -8.519], [0.025, 0.017, -7.199], [0.087, 4.244, -7.309], [4.137, 8.412, -7.301], [4.086, 4.018, -7.426], [5.849, 2.234, -8.107], [6.22, 0.01, -5.909], [6.248, 4.139, -6.0], [2.106, 0.011, -5.855], [2.121, 4.145, -5.896], [6.233, 6.233, -4.298], [6.233, 2.078, -4.298], [2.078, 6.233, -4.298], [2.078, 2.078, -4.298], [0.0, 6.233, -2.695], [0.0, 2.078, -2.695], [4.156, 6.233, -2.695], [4.156, 2.078, -2.695], [0.0, 0.0, -1.348], [0.0, 4.156, -1.348], [4.156, 8.311, -1.348], [4.156, 4.156, -1.348], [6.233, 0.0, 0.0], [6.233, 4.156, 0.0], [2.078, 0.0, 0.0], [2.078, 4.156, 0.0], [6.233, 6.233, 1.603], [6.233, 2.078, 1.603], [2.078, 6.233, 1.603], [2.078, 2.078, 1.603], [0.0, 6.233, 3.206], [0.0, 2.078, 3.206], [4.156, 6.233, 3.206], [4.156, 2.078, 3.206], [0.0, 0.0, 4.554], [0.0, 4.156, 4.554], [4.156, 8.311, 4.554], [4.156, 4.156, 4.554], [6.225, 0.03, 5.947], [6.2, 4.14, 5.971], [2.086, 0.031, 5.86], [2.098, 4.107, 5.898], [2.595, 6.242, 7.372], [2.31, 2.043, 7.554], [5.611, 2.087, 7.629], [6.39, 6.249, 7.633], [8.036, 1.934, 9.043], [0.622, 5.916, 9.217], [6.304, 0.033, 9.507], [7.075, 4.324, 9.552], [1.482, 0.094, 9.534], [3.937, 7.518, 9.474], [4.108, 4.418, 9.624], [3.807, 1.776, 9.779], [1.492, 3.583, 9.817], [2.479, 6.111, 11.108], [5.28, 6.267, 11.204], [8.019, 1.101, 11.379], [7.986, 6.544, 11.304], [5.366, 3.378, 11.472], [5.43, 0.757, 11.762], [2.422, 0.652, 11.772], [7.979, 3.655, 11.837], [2.736, 3.626, 11.933], [3.907, 7.642, 13.264], [1.145, 5.008, 13.313], [1.188, 2.232, 13.362], [3.938, 2.058, 13.375], [6.687, 7.736, 13.398], [1.117, 7.732, 13.387], [6.68, 5.02, 13.382], [3.973, 4.968, 13.452], [6.708, 2.199, 13.512], [5.289, 0.758, 15.397], [5.316, 6.362, 15.414], [5.307, 3.58, 15.4], [2.552, 0.768, 15.359], [2.541, 6.344, 15.379], [2.552, 3.572, 15.357], [8.1, 0.79, 15.394], [8.083, 6.344, 15.394], [8.109, 3.612, 15.382], [3.931, 7.718, 17.397], [3.928, 4.956, 17.374], [3.931, 2.173, 17.351], [1.178, 7.72, 17.367], [1.18, 4.957, 17.352], [1.182, 2.176, 17.315], [6.687, 7.731, 17.377], [6.683, 4.961, 17.361], [6.688, 2.18, 17.313], [2.565, 6.328, 19.352], [2.57, 3.545, 19.32], [2.587, 0.783, 19.337], [8.07, 6.333, 19.288], [8.071, 3.546, 19.245], [8.078, 0.814, 19.278], [5.299, 6.352, 19.377], [5.306, 3.558, 19.332], [5.309, 0.822, 19.389]]}}, {"contact_face": "(110)", "contact_strains_percent": [6.3, 0.2], "area_angstrom2": 69.1, "formula": "Al21As32In16Pd57", "electron_barrier_eV": 0.49, "hole_barrier_eV": 0.87, "interface_energy_J_per_m2": -1.32, "rough_electron_barriers_at_the_semiconductors_upper_and_lower_faces_from_the_field_in_its_middle_eV": [0.58, 0.4], "depth_of_the_deepest_atom_whose_bonding_differs_from_the_bulks_angstrom": 4.4, "k_mesh": [4, 4, 1], "largest_force_eV_per_angstrom": 0.075, "relaxation_settled": true, "thickest_mixed_layer_angstrom": 3.8, "contact_atoms": 57, "contact_atoms_over_3.6_angstrom_from_the_semiconductors": 13, "structure_from_the_learned_potential": {"lattice_angstrom": [[8.311, 0.0, 0.0], [0.0, 8.311, 0.0], [-2.013, -2.113, 36.568]], "species": ["Pd", "Pd", "Pd", "Pd", "Pd", "Pd", "Al", "Al", "Al", "Pd", "Pd", "Pd", "Pd", "Al", "As", "Pd", "Al", "In", "Pd", "Pd", "Pd", "Pd", "Pd", "Pd", "Pd", "As", "In", "In", "As", "In", "As", "As", "As", "As", "As", "Al", "Al", "Al", "Al", "As", "As", "As", "As", "In", "In", "In", "In", "As", "As", "As", "As", "Al", "Al", "Al", "Al", "As", "As", "As", "As", "In", "In", "In", "In", "As", "As", "As", "As", "Al", "Al", "Al", "Al", "As", "As", "As", "As", "In", "In", "In", "In", "As", "As", "As", "As", "Pd", "Pd", "Pd", "Pd", "Pd", "Pd", "Pd", "Pd", "Pd", "Al", "Al", "Al", "Al", "Pd", "Pd", "Pd", "Pd", "Pd", "Pd", "Pd", "Pd", "Pd", "Pd", "Pd", "Pd", "Pd", "Pd", "Pd", "Pd", "Pd", "Pd", "Pd", "Pd", "Pd", "Pd", "Pd", "Pd", "Pd", "Pd", "Pd", "Pd", "Pd", "Pd"], "cartesian_positions_angstrom": [[8.247, 7.836, -16.485], [4.08, 7.898, -16.514], [3.99, 5.13, -16.129], [8.281, 5.092, -16.24], [8.083, 2.3, -16.286], [4.222, 2.337, -16.165], [6.142, 4.051, -15.56], [2.015, 1.043, -15.309], [6.178, 0.874, -15.319], [2.057, 6.811, -14.934], [6.157, 6.638, -14.973], [1.941, 3.594, -14.924], [8.238, 0.2, -13.923], [8.147, 2.727, -13.89], [4.073, 6.018, -13.72], [4.139, 0.301, -13.91], [4.075, 2.817, -13.662], [8.391, 5.713, -13.515], [5.911, 4.429, -13.02], [1.937, 1.705, -12.625], [6.27, 1.694, -12.441], [2.641, 4.501, -12.373], [6.192, 7.222, -12.277], [1.994, 7.245, -12.073], [8.309, 3.7, -11.702], [8.206, 0.144, -11.495], [4.124, 0.376, -11.185], [6.327, 5.568, -10.27], [6.311, 2.778, -10.151], [2.135, 2.852, -10.178], [2.142, 5.81, -10.07], [4.22, 2.112, -8.642], [8.28, 2.196, -8.652], [4.175, 6.191, -8.64], [0.084, 6.174, -8.621], [-0.0, 0.023, -7.351], [0.02, 4.177, -7.18], [4.143, 8.309, -7.294], [4.164, 4.164, -7.213], [6.241, -0.01, -5.964], [6.238, 4.165, -5.888], [2.06, 0.015, -5.951], [2.1, 4.144, -5.878], [6.233, 6.233, -4.298], [6.233, 2.078, -4.298], [2.078, 6.233, -4.298], [2.078, 2.078, -4.298], [0.0, 6.233, -2.695], [0.0, 2.078, -2.695], [4.156, 6.233, -2.695], [4.156, 2.078, -2.695], [0.0, 0.0, -1.348], [0.0, 4.156, -1.348], [4.156, 8.311, -1.348], [4.156, 4.156, -1.348], [6.233, 0.0, 0.0], [6.233, 4.156, 0.0], [2.078, 0.0, 0.0], [2.078, 4.156, 0.0], [6.233, 6.233, 1.603], [6.233, 2.078, 1.603], [2.078, 6.233, 1.603], [2.078, 2.078, 1.603], [0.0, 6.233, 3.206], [0.0, 2.078, 3.206], [4.156, 6.233, 3.206], [4.156, 2.078, 3.206], [0.0, 0.0, 4.554], [0.0, 4.156, 4.554], [4.156, 8.311, 4.554], [4.156, 4.156, 4.554], [6.23, 0.026, 5.875], [6.233, 4.15, 5.896], [2.078, -0.02, 5.918], [2.078, 4.17, 5.959], [6.229, 6.264, 7.43], [2.072, 2.059, 7.53], [6.23, 2.085, 7.516], [2.077, 6.245, 7.612], [4.187, 1.869, 9.156], [-0.043, 1.876, 9.165], [4.213, 6.484, 9.253], [8.247, 6.504, 9.244], [6.234, 5.079, 9.906], [4.263, 0.076, 10.765], [8.203, 0.079, 10.776], [7.82, 3.1, 11.16], [4.637, 3.104, 11.147], [3.476, 5.649, 11.349], [0.686, 5.64, 11.32], [2.07, 1.806, 10.676], [6.237, 6.993, 11.961], [6.206, 1.372, 12.442], [2.076, 7.916, 12.206], [6.227, 4.586, 12.444], [2.075, 3.612, 12.328], [8.717, 1.54, 13.198], [3.666, 1.547, 13.147], [8.378, 4.328, 13.61], [4.096, 4.302, 13.626], [4.088, 7.181, 13.483], [8.398, 7.147, 13.474], [6.227, 5.735, 14.709], [2.086, 5.715, 14.744], [6.274, 8.466, 14.614], [2.066, 8.445, 14.873], [6.26, 2.886, 14.556], [2.062, 2.942, 14.914], [4.173, 7.072, 16.124], [8.291, 7.054, 16.132], [4.214, 1.521, 15.931], [8.285, 1.523, 16.085], [4.164, 4.261, 16.239], [8.284, 4.283, 16.219], [2.032, 8.456, 17.562], [6.248, 8.448, 17.425], [2.032, 2.903, 17.618], [6.246, 2.89, 17.452], [2.074, 5.674, 17.427], [6.216, 5.663, 17.427], [8.276, 1.548, 18.885], [4.157, 1.502, 18.658], [8.288, 4.317, 18.87], [4.151, 4.249, 18.885], [8.276, 7.109, 18.836], [4.152, 7.057, 18.79]]}, "structure_relaxed_in_r2scan": {"lattice_angstrom": [[8.311, 0.0, 0.0], [0.0, 8.311, 0.0], [-2.007, -2.104, 36.576]], "species": ["Pd", "Pd", "Pd", "Pd", "Pd", "Pd", "Al", "Al", "Al", "Pd", "Pd", "Pd", "Pd", "Al", "As", "Pd", "Al", "In", "Pd", "Pd", "Pd", "Pd", "Pd", "Pd", "Pd", "As", "In", "In", "As", "In", "As", "As", "As", "As", "As", "Al", "Al", "Al", "Al", "As", "As", "As", "As", "In", "In", "In", "In", "As", "As", "As", "As", "Al", "Al", "Al", "Al", "As", "As", "As", "As", "In", "In", "In", "In", "As", "As", "As", "As", "Al", "Al", "Al", "Al", "As", "As", "As", "As", "In", "In", "In", "In", "As", "As", "As", "As", "Pd", "Pd", "Pd", "Pd", "Pd", "Pd", "Pd", "Pd", "Pd", "Al", "Al", "Al", "Al", "Pd", "Pd", "Pd", "Pd", "Pd", "Pd", "Pd", "Pd", "Pd", "Pd", "Pd", "Pd", "Pd", "Pd", "Pd", "Pd", "Pd", "Pd", "Pd", "Pd", "Pd", "Pd", "Pd", "Pd", "Pd", "Pd", "Pd", "Pd", "Pd", "Pd"], "cartesian_positions_angstrom": [[8.232, 7.832, -16.498], [4.084, 7.91, -16.519], [4.009, 5.119, -16.209], [8.264, 5.079, -16.241], [8.108, 2.291, -16.295], [4.216, 2.338, -16.155], [6.147, 4.027, -15.517], [2.016, 1.064, -15.321], [6.18, 0.888, -15.3], [2.041, 6.83, -14.982], [6.151, 6.649, -15.01], [1.967, 3.611, -14.933], [8.267, 0.211, -13.95], [8.175, 2.746, -13.908], [4.042, 5.955, -13.833], [4.116, 0.276, -13.908], [4.078, 2.816, -13.679], [8.382, 5.716, -13.559], [5.888, 4.476, -12.993], [1.95, 1.704, -12.625], [6.258, 1.727, -12.576], [2.707, 4.482, -12.343], [6.205, 7.254, -12.309], [2.009, 7.216, -12.118], [8.31, 3.738, -11.717], [8.261, 0.194, -11.504], [4.147, 0.394, -11.208], [6.342, 5.578, -10.288], [6.354, 2.768, -10.199], [2.102, 2.859, -10.169], [2.149, 5.821, -10.05], [4.194, 2.08, -8.641], [8.27, 2.178, -8.626], [4.186, 6.167, -8.607], [0.088, 6.197, -8.595], [-0.004, 0.026, -7.323], [0.01, 4.176, -7.185], [4.129, 8.298, -7.276], [4.162, 4.133, -7.212], [6.23, -0.007, -5.942], [6.234, 4.162, -5.876], [2.056, 0.009, -5.925], [2.093, 4.142, -5.873], [6.233, 6.233, -4.298], [6.233, 2.078, -4.298], [2.078, 6.233, -4.298], [2.078, 2.078, -4.298], [0.0, 6.233, -2.695], [0.0, 2.078, -2.695], [4.156, 6.233, -2.695], [4.156, 2.078, -2.695], [0.0, 0.0, -1.348], [0.0, 4.156, -1.348], [4.156, 8.311, -1.348], [4.156, 4.156, -1.348], [6.233, 0.0, 0.0], [6.233, 4.156, 0.0], [2.078, 0.0, 0.0], [2.078, 4.156, 0.0], [6.233, 6.233, 1.603], [6.233, 2.078, 1.603], [2.078, 6.233, 1.603], [2.078, 2.078, 1.603], [0.0, 6.233, 3.206], [0.0, 2.078, 3.206], [4.156, 6.233, 3.206], [4.156, 2.078, 3.206], [0.0, 0.0, 4.554], [0.0, 4.156, 4.554], [4.156, 8.311, 4.554], [4.156, 4.156, 4.554], [6.233, 0.022, 5.869], [6.234, 4.143, 5.898], [2.077, -0.034, 5.908], [2.077, 4.179, 5.952], [6.231, 6.262, 7.443], [2.074, 2.054, 7.519], [6.233, 2.072, 7.525], [2.075, 6.239, 7.628], [4.173, 1.884, 9.117], [-0.021, 1.886, 9.124], [4.202, 6.558, 9.194], [8.258, 6.571, 9.187], [6.232, 5.165, 9.981], [4.279, 0.108, 10.764], [8.186, 0.11, 10.773], [7.856, 3.1, 11.151], [4.604, 3.109, 11.138], [3.537, 5.63, 11.304], [0.614, 5.623, 11.286], [2.072, 1.805, 10.766], [6.236, 7.019, 12.034], [6.212, 1.408, 12.431], [2.075, 7.947, 12.21], [6.233, 4.572, 12.447], [2.075, 3.63, 12.363], [8.688, 1.522, 13.204], [3.72, 1.53, 13.163], [8.371, 4.305, 13.609], [4.104, 4.289, 13.613], [4.04, 7.143, 13.478], [8.442, 7.119, 13.475], [6.227, 5.739, 14.692], [2.087, 5.693, 14.771], [6.264, 8.476, 14.588], [2.071, 8.444, 14.862], [6.252, 2.868, 14.577], [2.07, 2.922, 14.891], [4.171, 7.073, 16.123], [8.294, 7.049, 16.132], [4.212, 1.524, 15.983], [8.284, 1.515, 16.09], [4.176, 4.26, 16.224], [8.285, 4.279, 16.221], [2.045, 8.45, 17.555], [6.243, 8.455, 17.424], [2.039, 2.886, 17.593], [6.249, 2.891, 17.485], [2.078, 5.671, 17.446], [6.218, 5.673, 17.42], [8.281, 1.538, 18.893], [4.156, 1.513, 18.708], [8.291, 4.316, 18.872], [4.155, 4.272, 18.873], [8.269, 7.113, 18.835], [4.161, 7.067, 18.802]]}}], "notes_on_the_results": {"notes": ["in all of its cells the two crystals have mixed, so the interface isn't abrupt: the barrier there is that of the mixed layer found, and not of the contact's own crystal and face, and the interface energy includes the heat of that reaction, as far as this thin cell and short search let it go", "the search could add or remove atoms at the chemical potentials given, as if from a reservoir, and the interface energy includes what that gained; had the two crystals been their only source, with pure elements left over or the alloy's proportions shifted, the same cells would give −1.15 J/m², or less if those elements reacted in turn", "along (001) this ordered alloy is a stack of pure planes, and the search tried only three of each face's four endings, so which parent compound's layer meets the contact, and a surplus of up to a plane, may come from that limit or from only a slight preference"]}, "run_times": ["structure search with the learned potential PET-MAD, 4 runs (126 to 143 atoms): 395 to 771 s each on 16 vCPUs (AMD EPYC, Intel Xeon).", "r²SCAN relaxation in our DFT code, 3 runs (126 to 143 atoms): 224 to 284 s each on 16 vCPUs (AMD EPYC, Intel Xeon).", "r²SCAN single point in our DFT code (143 atoms): 1,198 s on 16 vCPUs (AMD EPYC).", "r²SCAN single point in our DFT code, 2 runs (126 to 131 atoms): 253 to 404 s each on 16 vCPUs (AMD EPYC, Intel Xeon)."]}